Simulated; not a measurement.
{"formula": "Na2BaCaBr6", "space_group": "R3", "property": "electric field gradients and quadrupole couplings", "method": {"name": "r²SCAN+rVV10", "program": "dft", "known_error": "In our tests on 74 crystals, 83 quadrupole couplings of various elements lay typically 10% from the measured ones, and within 25% four times in five, though small ones can be far off."}, "notes": ["The gradients are for atoms at rest. Vzz is the tensor's principal value of largest size. A coupling is the size of eQVzz/h, for the isotope's tabulated quadrupole moment Q (Stone, IAEA, INDC(NDS)-0833, 2021). A site's number counts its element's sites in the structure's order.", "The remaining notes are on the crystal's structure and ground state.", "The gap of a halide in r²SCAN+rVV10 is typically 25 to 35% too narrow, by our tests."], "caution": "Some of these results are doubtful; see the notes after them.", "values": {"sites": {"Na1": {"Vzz_1e21_V_per_m2": 0.118, "asymmetry": 0.0, "isotope": "23Na", "quadrupole_coupling_size_MHz": 0.296, "highest_NQR_line_MHz": 0.148}, "Na2": {"Vzz_1e21_V_per_m2": 0.046, "asymmetry": 0.0, "isotope": "23Na", "quadrupole_coupling_size_MHz": 0.115, "highest_NQR_line_MHz": 0.057}, "Ba": {"Vzz_1e21_V_per_m2": 4.37, "asymmetry": 0.0, "isotope": "137Ba", "quadrupole_coupling_size_MHz": 24.9, "highest_NQR_line_MHz": 12.5}, "Ca": {"Vzz_1e21_V_per_m2": 0.137, "asymmetry": 0.0, "isotope": "43Ca", "quadrupole_coupling_size_MHz": 0.136, "highest_NQR_line_MHz": 0.029}, "Br1": {"Vzz_1e21_V_per_m2": 6.24, "asymmetry": 0.85, "Vzz_axis": "towards a neighbouring Ca", "isotope": "79Br", "quadrupole_coupling_size_MHz": 46.6, "highest_NQR_line_MHz": 26.0}, "Br2": {"Vzz_1e21_V_per_m2": 3.72, "asymmetry": 0.93, "Vzz_axis": "at 78° to its shortest bond (to Na)", "isotope": "79Br", "quadrupole_coupling_size_MHz": 27.7, "highest_NQR_line_MHz": 15.7}}}, "structure": {"cell": {"a": 7.503, "c": 20.13}, "sites": [["Na", "3a", 0, 0, 0], ["Na", "3a", 0, 0, 0.4902], ["Ba", "3a", 0, 0, 0.2006], ["Ca", "3a", 0, 0, 0.6878], ["Br", "9b", 0.0158, 0.3478, 0.7558], ["Br", "9b", 0.0199, 0.6196, 0.2588]], "relaxed_in": "r²SCAN+rVV10", "starting_structure": "a calculated one from the Alexandria database"}, "ground_state": {"method": "r²SCAN+rVV10", "program": "dft", "energy_above_hull_meV_per_atom": 52, "magnetic_order": "none"}, "notes_on_the_results": {"notes": ["By Löwdin's projections, Br1's p orbital along the axis of Vzz holds 1.82 electrons, and the two across it 1.89 each on average; Br2's p orbital along the axis of Vzz holds 1.82 electrons, and the two across it 1.88 each on average. These counts move charge from anions to cations, so they compare only between sites with like neighbours, and to about 0.03 electron. In our tests an imbalance of under 0.2 electron followed the gradient poorly.", "Where the asymmetry is near 1, Vzz's sign and axis say little."]}, "run_times": {"this_property": ["r²SCAN+rVV10 single point with electric field gradients (10 atoms, 5×5×5 k-mesh): 44 s on 4 vCPUs (Intel Xeon).", "r²SCAN+rVV10 single point (10 atoms, 5×5×5 k-mesh): 61 s on 4 vCPUs (Intel Xeon).", "Together these used 7.0 vCPU-minutes."]}}